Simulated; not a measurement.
{"formula": "Mn2Al13", "space_group": "P-1", "property": "orbital make-up of the electronic states", "method": {"name": "r²SCAN, with Löwdin's projections of the states", "program": "our DFT code", "known_error": "In our tests on 61 crystals, our DFT code and VASP agreed within 0.05 eV on a centre and 1 point on a share nine times in ten, but another choice of orbitals often changes a share by 10 to 60% of itself, and typically moves a centre by 0.1 eV, or by 0.3 for an early metal's d and 0.7 for a metal's p."}, "notes": ["Our DFT code projects the states on free atoms' orbitals, made orthogonal by Löwdin's method, and our own script averages over energy, so counts and shares are approximate.", "A shell's centre is the mean energy of the middle 80% of its filled states, over all its element's atoms, and its marks are the means around their 10% and 90% points. Its count includes its share of the bonds, so a formally empty shell has one too.", "Energies are from the Fermi level, and states are counted down to −12 eV, or −17 for Al 3p. A shell may have gaps between its marks, so its centre is a mean and needn't be a level. Weight in a distant band can pull a mark far out, and the centre too.", "Densities of states are of both spins, and are converged to about 5%, except beside narrow peaks and in dips. Those at the Fermi level are averaged over about 0.1 eV, so beside a steep edge they take in its tail.", "The rest of the states lies in shells that aren't named, such as most elements' outer s, or in no orbital, as between the atoms. Most metals' empty p shells aren't projected on, so their neighbours' counts and shares take in part of that weight.", "The remaining notes are on the crystal's structure and ground state.", "r²SCAN can give a metal moments that are too large, or that the real one lacks, and can choose the wrong order."], "structure": {"cell": {"a": 4.904, "b": 6.895, "c": 7.454, "alpha": 73.02, "beta": 88.75, "gamma": 76.1}, "sites": [["Mn", "2i", 0.1771, 0.3201, 0.9459], ["Al", "1a", 0, 0, 0], ["Al", "2i", 0.0292, 0.7169, 0.3533], ["Al", "2i", 0.1651, 0.3323, 0.2803], ["Al", "2i", 0.2807, 0.9121, 0.5468], ["Al", "2i", 0.3167, 0.6705, 0.9355], ["Al", "2i", 0.4018, 0.4756, 0.6631], ["Al", "2i", 0.4822, 0.9668, 0.1871]], "relaxed_in": "r²SCAN", "starting_structure": "a calculated one from the Alexandria database"}, "values": {"filled_shells": {"Mn 3d": {"electrons_per_atom": 6.1, "centre_eV": -2.21, "lower_mark_eV": -4.0, "upper_mark_eV": -0.7}, "Al 3p": {"electrons_per_atom": 2.1, "centre_eV": -4.22, "lower_mark_eV": -8.6, "upper_mark_eV": -0.9}}, "states_at_the_fermi_level_per_eV_per_atom": 0.37, "mean_states_per_eV_per_atom_in_ranges_from_the_fermi_level": {"−1.5 to 0 eV": 0.44, "−0.3 to 0 eV": 0.39, "0 to 0.3 eV": 0.38, "0 to 1.5 eV": 0.43}, "shares_at_the_fermi_level_percent": {"Al 3p": 49, "Mn 3d": 30, "the rest": 21}, "states_at_the_fermi_level_per_eV_per_atom_of_its_element": {"Mn 3d": 0.83, "Al 3p": 0.21}}, "ground_state": {"method": "r²SCAN", "program": "our DFT code", "energy_above_hull_meV_per_atom": 62, "magnetic_order": "antiferromagnetic"}, "notes_on_the_results": {"notes": ["Within 1.5 eV of the Fermi level the density of states, per eV and atom and averaged over about 0.1 eV, is highest (0.51) at the lower end of that range. Within 1.5 eV of the Fermi level it is lowest (0.36) at +0.35 eV."]}, "run_times": {"this_property": ["Our DFT code, r²SCAN single point with density of states (30 atoms, 150 k-points, 792-point k-mesh for the density of states, spin-polarised): 2.4 min on 16 vCPUs (AMD EPYC)."]}}